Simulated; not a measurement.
{"formula": "PrIrP", "space_group": "I4_1md", "property": "Bader charges", "method": {"name": "r²SCAN, with Bader's analysis of the density", "program": "our DFT code", "known_error": "In our tests on ten compounds of lanthanides with 4f in the core, our DFT code's charge on the lanthanide was 0.03 to 0.08 e higher than VASP's, and no other element's differed by more."}, "notes": ["A Bader charge is not an oxidation state: in a salt it's usually smaller, and in an alloy it also counts how the atoms share the space.", "Our own script averages the atoms' charges, and gives any maximum of the density on a bond between two like atoms of a non-metal or metalloid to those atoms.", "Electrons between the atoms, as in an electride, count as an atom's unless the density has a maximum there.", "The values leave out spin–orbit coupling.", "The remaining notes are on the crystal's structure and ground state.", "A real form can lie above another if it is made at high pressure or temperature. DFT can also misrank two forms, as r²SCAN puts rutile above anatase, and hcp Co above bcc.", "Pr is calculated as trivalent, with its 4f electrons held in the core, so their moment and levels are left out. Its PAW file is pslibrary's, regenerated with an added f projector that was set by agreement with VASP.", "The ground state's values with spin–orbit coupling are our DFT code's without it, plus the changes that VASP finds in r²SCAN, since our DFT code can't add it with our PAW files that hold 4f electrons in the core."], "caution": "The crystal's structure or ground state is in some doubt; see the notes after the results.", "structure": {"cell": {"a": 4.136, "c": 14.181}, "sites": [["Pr", "4a", 0, 0, 0], ["Ir", "4a", 0, 0, 0.4114], ["P", "4a", 0, 0, 0.5792]], "relaxed_in": "r²SCAN", "starting_structure": "a calculated one from the Materials Project"}, "values": {"mean_charges_e": {"Pr": 1.69, "Ir": -1.0, "P": -0.69}, "mean_basin_volumes_Å3": {"Pr": 18.9, "Ir": 22.9, "P": 18.8}}, "ground_state": {"method": "r²SCAN", "program": "our DFT code", "energy_above_hull_meV_per_atom": 58, "magnetic_order_without_4f_moments": "none"}, "notes_on_the_results": {"notes": ["The remaining notes are on the crystal's structure and ground state.", "The crystal lies 58 meV per atom above another structure of this formula, one from Alexandria in space group P2_13."]}, "run_times": {"this_property": ["Our DFT code, r²SCAN single point with Bader charges (6 atoms, 800 k-points): 23 s on 4 vCPUs (AMD EPYC)."]}}